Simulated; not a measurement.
{"formula": "SrGa4Al3", "space_group": "P4/mmm", "property": "orbital make-up of the electronic states", "method": {"name": "r²SCAN, with Löwdin's projections of the states", "program": "our DFT code", "known_error": "In our tests on 61 crystals, our DFT code and VASP agreed within 0.05 eV on a centre and 1 point on a share nine times in ten, but another choice of orbitals often changes a share by 10 to 60% of itself, and typically moves a centre by 0.1 eV, or by 0.3 for an early metal's d and 0.7 for a metal's p."}, "notes": ["Our DFT code projects the states on free atoms' orbitals, made orthogonal by Löwdin's method, and our own script averages over energy, so counts and shares are approximate.", "A shell's centre is the mean energy of the middle 80% of its filled states, over all its element's atoms, and its marks are the means around their 10% and 90% points. Its count includes its share of the bonds, so a formally empty shell has one too.", "Energies are from the Fermi level, and states are counted down to −17 eV. A shell may have gaps between its marks, so its centre is a mean and needn't be a level. Weight in a distant band can pull a mark far out, and the centre too.", "Densities of states are of both spins, and are converged to about 5%, except beside narrow peaks and in dips. Those at the Fermi level are averaged over about 0.1 eV, so beside a steep edge they take in its tail.", "The rest of the states lies in shells that aren't named, such as most elements' outer s, or in no orbital, as between the atoms. Most metals' empty p shells aren't projected on, so their neighbours' counts and shares take in part of that weight.", "The empty d shell of Sr is projected on for the shares, and not for the counts.", "The d shell of Sr is wide enough to take in part of the neighbours' states, so its weight at the Fermi level can be too high."], "values": {"filled_shells": {"Ga 4s": {"electrons_per_atom": 1.1, "centre_eV": -6.33, "lower_mark_eV": -9.7, "upper_mark_eV": -1.9}, "Ga 4p": {"electrons_per_atom": 2.1, "centre_eV": -3.45, "lower_mark_eV": -8.0, "upper_mark_eV": -0.8}, "Al 3p": {"electrons_per_atom": 2.2, "centre_eV": -3.59, "lower_mark_eV": -8.3, "upper_mark_eV": -0.9}}, "states_at_the_fermi_level_per_eV_per_atom": 0.27, "mean_states_per_eV_per_atom_in_ranges_from_the_fermi_level": {"−1.5 to 0 eV": 0.31, "−0.3 to 0 eV": 0.3, "0 to 0.3 eV": 0.26, "0 to 1.5 eV": 0.37}, "shares_at_the_fermi_level_percent": {"Ga 4p": 42, "Al 3p": 26, "Ga 4s": 13, "Sr 4d": 8, "the rest": 11}, "states_at_the_fermi_level_per_eV_per_atom_of_its_element": {"Sr 4d": 0.17, "Ga 4s": 0.072, "Ga 4p": 0.23, "Al 3p": 0.19}}, "structure": {"cell": {"a": 4.678, "c": 7.622}, "sites": [["Sr", "1a", 0, 0, 0], ["Ga", "4i", 0, 0.5, 0.3281], ["Al", "1b", 0, 0, 0.5], ["Al", "2h", 0.5, 0.5, 0.1703]], "relaxed_in": "r²SCAN", "starting_structure": "a calculated one from the Alexandria database"}, "ground_state": {"method": "r²SCAN", "program": "our DFT code", "energy_above_hull_meV_per_atom": 87, "magnetic_order": "none"}, "notes_on_the_results": {"notes": ["Within 1.5 eV of the Fermi level the density of states, per eV and atom and averaged over about 0.1 eV, is highest (0.49) at +1.05 eV. Within 1.5 eV of the Fermi level it is lowest (0.17) at −0.40 eV."]}, "run_times": {"this_property": ["Our DFT code, r²SCAN single point with density of states, 2 runs (8 atoms, 320 k-points, 1,764-point k-mesh for the density of states): 10 to 11 s each on 16 vCPUs (AMD EPYC).", "Of these, the runs added for the analysis of the shells (methods run: r²SCAN) used 2.7 vCPU-minutes.", "Of these, the runs added for the analysis of the Fermi level (methods run: r²SCAN) used 2.9 vCPU-minutes.", "A calculation may also rest on runs that weren't added for it."]}}